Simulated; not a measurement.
{"formula": "LaNbVO6", "space_group": "C2", "property": "spontaneous polarisation and its reversal", "method": {"name": "r²SCAN+U (U = 1 eV on V), by the Berry phase along a path from a relaxed non-polar structure, at 0 K", "program": "The DFT code, with our own scripts for that structure, the path, the branch and the barrier", "known_error": "The error of these figures isn't known, since our tests against measurement counted no such run."}, "notes": ["Of four far references that were found, DFT was given only the two that a learned potential, PET-OMat, chose after relaxing each itself. No value here is the potential's.", "References were sought only in the crystal's primitive cell. An antipolar order that needs a larger cell wasn't tried, and could lie far lower, even below the crystal.", "The search can miss a real ferroelectric, as in our tests it did NaNO₂, which reverses by turning its groups.", "The remaining notes are on the crystal's structure and ground state.", "r²SCAN+U can choose the wrong magnetic order, or give one to a crystal that really has none.", "A U can give moments to a compound with one d electron that really has none, as it does the metal SrVO₃, and VO₂, whose ions really pair."], "caution": "Some of these results are doubtful; see the notes after them.", "values": {"spontaneous_polarisation_μC_per_cm2": null, "switching_barrier_upper_bound_meV_per_atom": null, "polar_well_depth_upper_bound_meV_per_atom": null, "ideal_switching_field_upper_bound_MV_per_cm": null}, "structure": {"cell": {"a": 5.113, "b": 9.087, "c": 5.185, "beta": 91.37}, "sites": [["La", "2a", 0, 0, 0], ["Nb", "2b", 0, 0.6605, 0.5], ["V", "2b", 0, 0.3352, 0.5], ["O", "4c", 0.125, 0.4973, 0.2874], ["O", "4c", 0.1817, 0.1861, 0.2864], ["O", "4c", 0.1961, 0.8142, 0.2968]], "relaxed_in": "r²SCAN+U (U = 1 eV on V)", "starting_structure": "a calculated one from the Alexandria database"}, "ground_state": {"method": "r²SCAN+U", "program": "dft", "energy_above_hull_meV_per_atom": 61, "magnetic_order": "ferromagnetic", "kind_of_order_is_decided_in_this_method": false}, "notes_on_the_results": {"notes": ["Those differ slightly, which adds to the error of any difference between the runs, and can by itself fail a check.", "This run failed a check, so its figures are only in these notes, as calculated, and aren't given as values. The route that was found is so long and so high that it says little of the crystal's own polarisation.", "The polarisation came out as 18.1 μC/cm², along +b. The polarisation is the change from the reference, a non-polar structure halfway to the reversed crystal, on the one branch that the Berry phase follows over 10 points of a path from there to the crystal, which are interpolated and not relaxed. It is the charge that this route carries, and one that moves other atoms, or turns whole molecules, can give another size or the opposite sign.", "Relaxed with its symmetry held, the reference has space group P-1, and came out 317 meV per atom above the crystal.", "With its own axes and origin, it has a = 5.189 Å, b = 5.403 Å, c = 5.421 Å, alpha = 76.36°, beta = 71.27° and gamma = 71.88°, with La at 1a (0, 0, 0), Nb at 1h (0.5, 0.5, 0.5), V at 1g (0, 0.5, 0.5), O at 2i (0.1214, 0.6898, 0.7031), O at 2i (0.2867, 0.2193, 0.6036) and O at 2i (0.2947, 0.6251, 0.2207).", "From the reference to the crystal, the crystal's sites move along the polarisation by La −0.75, Nb +0.71, V +0.02, O1 −0.13, O2 +0.29 and O3 −0.17 Å, measured from the mean of the O atoms. The largest shift in any direction is 1.48 Å, of La.", "Barrier to reversal: at most 715 meV per atom, at 48% of the way from the crystal to the reference. The points between the two are interpolated and not relaxed, so the hump may be far smaller or absent on a better path, and another route could be easier. Without the hump, the barrier would be the reference's own height.", "Ideal switching field: at most 1413 MV/cm, from the path's steepest slope of the energy against the polarisation, with the whole crystal turning over at once. Real crystals switch at far lower fields, by moving the walls between domains, if they don't break down first.", "The path has a gap at every point that was calculated, and the reference's is 0.70 eV.", "Another reference, in space group C2/m, lies 364 meV per atom above the crystal. It gives no polarisation, since the electrons' state and its Berry phase couldn't be followed smoothly to it.", "The search found only far references, which take a large shear, or a shift of over 1.2 Å for some atom or 0.56 Å as a root mean square. A real crystal may well not switch by so long a route.", "With a U this crystal's electrons have several states, which weren't searched again in the reference. That could therefore lie lower, so its energy, the well's depth and the field aren't given as values. Where a reference slides back into the crystal, it is relaxed again from a symmetric filling of the orbitals, which can leave it tens of meV per atom too high.", "A path with a barrier of over 300 meV per atom doesn't show that a field could reverse the crystal.", "The remaining notes are on the crystal's structure and ground state.", "The magnetic order is undecided, since the lowest states are too close to rank with confidence.", "The gap depends on the order: in r²SCAN+U and on the same k-points, another state, with opposed spins and no net moment, has a gap that is 0.07 eV wider."]}, "run_times": {"this_property": ["The learned potential PET-OMat, screening of polarisation-switching paths (9 atoms, 4 paths): 22 s on 4 vCPUs (AMD EPYC).", "r²SCAN+U relaxation, 6 runs (9 atoms, spin-polarised): from 21 s (288 k-points, 2 steps) to 72 s (120 k-points, 12 steps) on 16 vCPUs, summing to 4.5 min.", "r²SCAN+U single point with band energies, 5 runs (9 atoms, 288 k-points, spin-polarised): from 13 s (bands at 15 k-points) to 47 s (bands at 468 k-points) on 16 vCPUs, summing to 2.0 min.", "r²SCAN+U single point with Berry-phase polarisation, 13 runs (9 atoms, 7×7×7 k-mesh, spin-polarised): 41 s to 4.1 min each on 16 vCPUs, summing to 21 min.", "r²SCAN+U single point with Berry-phase polarisation, 14 runs (9 atoms, 7×7×7 k-mesh, spin-polarised): 16 to 70 s each on 16 vCPUs, summing to 6.2 min.", "r²SCAN+U single point with Berry-phase polarisation, stopped by an error (9 atoms, 7×7×7 k-mesh, spin-polarised): 73 s on 16 vCPUs (AMD EPYC).", "r²SCAN+U single point with Berry-phase polarisation, with its SCF unconverged (9 atoms, 7×7×7 k-mesh, spin-polarised): 3.6 min on 16 vCPUs (Intel Xeon).", "Together these used 10 vCPU-hours."]}}